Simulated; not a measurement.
{"formula": "CdZnTeSe", "space_group": "R3m", "property": "Bader charges", "method": {"name": "r²SCAN+rVV10, with Bader's analysis of the density", "program": "our DFT code", "known_error": "In our tests on over 100 crystals, our DFT code's and VASP's mean charges of an element differed by 0.01 e in the median, and by about 0.3 e at most, in perchlorates, where our DFT code's match a calculation with all the electrons."}, "notes": ["A Bader charge is not an oxidation state: in a salt it's usually smaller, and in an alloy it also counts how the atoms share the space.", "Our own script averages the atoms' charges, and gives any maximum of the density on a bond between two like atoms of a non-metal or metalloid to those atoms.", "The values leave out spin–orbit coupling.", "The remaining notes are on the crystal's structure and ground state.", "Without spin–orbit coupling, a narrow gap in r²SCAN+rVV10 of a compound of Sb, Te, Hg or Tl can be too wide as well as too narrow.", "With spin–orbit coupling a gap in r²SCAN+rVV10 is usually too narrow, so it needn't be nearer the real one than the gap without."], "values": {"mean_charges_e": {"Cd": 0.76, "Zn": 0.66, "Te": -0.6, "Se": -0.81}, "mean_basin_volumes_Å3": {"Cd": 22.7, "Zn": 16.3, "Te": 40.8, "Se": 33.2}}, "structure": {"cell": {"a": 4.308, "c": 21.078}, "sites": [["Cd", "3a", 0, 0, 0], ["Zn", "3a", 0, 0, 0.4918], ["Te", "3a", 0, 0, 0.8666], ["Se", "3a", 0, 0, 0.3761]], "relaxed_in": "r²SCAN+rVV10", "starting_structure": "a calculated one from the Alexandria database"}, "ground_state": {"method": "r²SCAN+rVV10", "program": "our DFT code", "energy_above_hull_meV_per_atom": 32, "magnetic_order": "none"}, "run_times": {"this_property": ["Our DFT code, r²SCAN+rVV10 single point with Bader charges (4 atoms, 392 k-points): 12 s on 4 vCPUs (AMD EPYC)."]}}